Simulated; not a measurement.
{"formula": "KTlBa2F8", "space_group": "P2/m", "property": "band gap", "method": {"name": "HSE06, without phonons or spin–orbit coupling, but for the values that name the coupling", "program": "dft"}, "notes": ["The change that spin–orbit coupling makes to the gap is from HSE06 made self-consistent with it.", "Coordinates of k are in the reciprocal axes of the conventional cell."], "structure": {"cell": {"a": 4.333, "b": 8.449, "c": 5.938, "beta": 94.72}, "sites": [["K", "1a", 0, 0, 0], ["Tl", "1b", 0, 0.5, 0], ["Ba", "2l", 0.5, 0.2494, 0.5], ["F", "2m", 0.4791, 0, 0.7386], ["F", "2n", 0.4466, 0.5, 0.2135], ["F", "4o", 0.0337, 0.2981, 0.7653]], "relaxed_in": "r²SCAN", "starting_structure": "a calculated one from the Alexandria database"}, "values": {"band_gap_eV": 4.73, "gap_type": "indirect, but nearly direct", "valence_top_at": "zone-boundary point k = (0, 0.5, 0)", "conduction_bottom_at": "Γ", "least_direct_gap_eV": 4.75, "least_direct_gap_at": "Γ", "band_gap_with_spin_orbit_eV": 4.75, "least_direct_gap_with_spin_orbit_eV": 4.77}, "ground_state": {"method": "r²SCAN", "program": "dft", "energy_above_hull_meV_per_atom": 57, "band_gap_eV": 3.35, "band_gap_with_spin_orbit_eV": 3.37, "magnetic_order": "none"}, "notes_on_the_results": {"on_the_method": {"known_error": "In our tests on ten ionic halides to which it gave 4 to 6 eV, HSE06 was 1.1 to 2.6 eV narrower than the measured band gap."}}, "run_times": {"this_property": ["HSE06 single point with band energies, 2 runs (12 atoms): 11 s (16 k-points, bands at 1 k-point) and 26 s (45 k-points, bands at 9 k-points) on 16 vCPUs (Intel Xeon).", "HSE06+SOC single point with band energies (12 atoms, 16 k-points, bands at 1 k-point): 55 s on 16 vCPUs (Intel Xeon).", "Together these used 25 vCPU-minutes."]}}